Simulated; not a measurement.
{"formula": "LaMgZnGa2", "space_group": "I-4m2", "property": "electric field gradients and quadrupole couplings", "method": {"name": "r²SCAN", "program": "dft", "known_error": "In our tests on 74 crystals, 83 quadrupole couplings of various elements lay typically 10% from the measured ones, and within 25% four times in five, though small ones can be far off."}, "notes": ["The gradients are for atoms at rest. Vzz is the tensor's principal value of largest size. A coupling is the size of eQVzz/h, for the isotope's tabulated quadrupole moment Q (Stone, IAEA, INDC(NDS)-0833, 2021)."], "caution": "Some of these results are doubtful; see the notes after them.", "values": {"sites": {"La": {"Vzz_1e21_V_per_m2": 8.31, "asymmetry": 0.0, "isotope": "139La", "quadrupole_coupling_size_MHz": 41.4, "highest_NQR_line_MHz": 8.87}, "Mg": {"Vzz_1e21_V_per_m2": -1.16, "asymmetry": 0.0, "isotope": "25Mg", "quadrupole_coupling_size_MHz": 5.6, "highest_NQR_line_MHz": 1.68}, "Zn": {"Vzz_1e21_V_per_m2": -2.04, "asymmetry": 0.0, "isotope": "67Zn", "quadrupole_coupling_size_MHz": 6.03, "highest_NQR_line_MHz": 1.81}, "Ga": {"Vzz_1e21_V_per_m2": -2.67, "asymmetry": 0.15, "Vzz_axis": "at right angles to c", "isotope": "69Ga", "quadrupole_coupling_size_MHz": 11.0, "highest_NQR_line_MHz": 5.54}}}, "structure": {"cell": {"a": 4.334, "c": 11.191}, "sites": [["La", "2a", 0, 0, 0], ["Mg", "2c", 0, 0.5, 0.25], ["Zn", "2d", 0, 0.5, 0.75], ["Ga", "4e", 0, 0, 0.3889]], "relaxed_in": "r²SCAN", "starting_structure": "a calculated one from the Alexandria database"}, "ground_state": {"method": "r²SCAN", "program": "dft", "energy_above_hull_meV_per_atom": 7, "magnetic_order": "none"}, "notes_on_the_results": {"notes": ["Among the atoms of Ga, Vzz lies along 2 different directions.", "By Löwdin's projections, Ga's p orbital along the axis of Vzz holds 1.04 electrons, and the two across it 0.97 each on average. These counts move charge from anions to cations, so they compare only between sites with like neighbours, and to about 0.03 electron. In our tests an imbalance of under 0.2 electron followed the gradient poorly.", "At La, Mg and Zn, a coarser mesh of k-points may change the gradient by up to a quarter, or by 0.04 × 10²¹ V/m² where it is small."]}, "run_times": {"this_property": ["r²SCAN single point with electric field gradients, 2 runs (5 atoms): 30 s (1,944 k-points) and 49 s (4,000 k-points) on 4 vCPUs (AMD EPYC).", "r²SCAN single point (5 atoms, 864 k-points): 20 s on 4 vCPUs (AMD EPYC).", "Together these used 6.6 vCPU-minutes."]}}